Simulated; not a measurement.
{"formula": "InSnS2Br", "space_group": "P2_1/m", "property": "effective masses", "method": {"name": "r²SCAN+rVV10 without spin–orbit coupling or phonons, as the bare bands' conductivity masses, averaged over each edge's carriers at 300 K", "program": "The DFT code and BoltzTraP2 26.3.1", "known_error": "In our tests against HSE06 with spin–orbit coupling, r²SCAN's mean masses were 8% off for the electrons of 12 semiconductors and 13% off for the holes of nine, which were mostly too light."}, "notes": ["The layers lie in the bc plane.", "A carrier's mass is the harmonic mean over directions.", "The distance to the next band is the least at one k-point, among the states within 0.1 eV of the edge.", "Coordinates of k are in the reciprocal axes of the conventional cell.", "The remaining notes are on the crystal's structure and ground state.", "The gap in r²SCAN+rVV10 is typically 20 to 30% too narrow, by our tests."], "structure": {"cell": {"a": 6.381, "b": 5.474, "c": 7.972, "beta": 83.79}, "sites": [["In", "2e", 0.1035, 0.25, 0.1361], ["Sn", "2e", 0.2331, 0.25, 0.591], ["S", "2e", 0.9007, 0.25, 0.4189], ["S", "2e", 0.9511, 0.25, 0.8644], ["Br", "2e", 0.4913, 0.25, 0.1771]], "relaxed_in": "r²SCAN+rVV10", "starting_structure": "a calculated one from the Alexandria database"}, "values": {"electron_mass_mₑ": 0.49, "electron_masses_by_direction_mₑ": {"at 7° from c": 0.23, "along b": 0.76, "at 7° from the normal to the bc plane": 2.2}, "electron_mass_within_layers_mₑ": 0.35, "electron_density_of_states_mass_mₑ": 1.1, "effective_density_of_conduction_states_at_300_K_per_cm3": 2.8e+19, "conduction_bottom_at": "near k = (0.18, 0.01, −0.03)", "distance_to_the_next_conduction_band_eV": 0.8, "hole_mass_mₑ": 1.7, "hole_masses_by_direction_mₑ": {"along b": 0.92, "at 8° from [10−1]": 1.9, "at 5° from [101]": 6.8}, "hole_mass_within_layers_mₑ": 1.4, "hole_density_of_states_mass_mₑ": 3.6, "effective_density_of_valence_states_at_300_K_per_cm3": 1.7e+20, "valence_top_at": "near k = (0.14, 0, −0.34)", "distance_to_the_next_valence_band_eV": 0.0}, "ground_state": {"method": "r²SCAN+rVV10", "program": "dft", "energy_above_hull_meV_per_atom": 48, "magnetic_order": "none"}, "run_times": {"this_property": ["r²SCAN+rVV10 single point with band energies, 6 runs (10 atoms, 36 k-points): from 9 s (bands at 245 k-points) to 23 s (bands at 320 k-points) on 16 vCPUs (Intel Xeon), summing to 86 s.", "r²SCAN+rVV10 single point with band energies (10 atoms, 36 k-points, bands at 1 k-point): 9 s on 4 vCPUs (Intel Xeon).", "BoltzTraP2, band interpolation and Boltzmann transport (10 atoms, 3 bands, 687 irreducible k-points): 31 s on 4 vCPUs (AMD EPYC).", "Together these used 26 vCPU-minutes."]}}